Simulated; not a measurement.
{"film": "amorphous Ga–Zn oxide (Ga:Zn = 2:1)", "atoms_in_a_cell": {"Ga": 48, "Zn": 24, "O": 96}, "method": "Plane-wave PAW calculations in our DFT code, on periodic amorphous cells of about 72 metal atoms, which a learned potential quenched and r²SCAN relaxed. The other methods are single points there, and the nuclei are at rest. DD-PBE0 has 1/ε∞ of exact exchange, and HISS is a double range-separated hybrid. DD-RSH-CAM has Thomas and Fermi's range here, counting the d shells, which isn't fitted to ε(q) as the published method's is. In the gaps that share is 0.313 and that range 1.29 Å⁻¹, while for ε∞ DD-PBE0's share is 1.11 over r²SCAN's ε∞ of the cell. The structures are from the one k-point (¼, ¼, ¼), and the levels and masses from a 2×2×2 mesh that includes Γ. Permittivities are by perturbation theory, with the field on a shifted 2×2×2 mesh. The middle of the smooth cutoff is at 540 eV, or 510 in the hybrids and 570 in TASK, and the ageing's trials were at 330.", "film's_making": "The film is modelled by 8 cubic, periodic and stoichiometric cells of 168 atoms, with no surface and no hydrogen of their own. A learned potential cooled each from a melt, at 10 K/ps from 1,900 to 700 K, at no pressure. r²SCAN relaxed the cells to zero pressure, though a cube keeps a shear stress of about 1 GPa, and aged them: it put a vacancy (neutral, and +2) or a proton at each O, or a hydride beside each metal atom, relaxed, undid that and relaxed again, and kept any form that was over 0.04 eV lower with no O–O or metal–metal bond. A wider search can still find lower ones. A sputtered or ALD film isn't made so, and its structure may differ.", "definitions": "The gap is from the highest filled level to the lowest empty one. The former is a localised tail state, so it isn't a Tauc gap. An edge's zero is the electrostatic potential within 0.5 Å of the O nuclei, less the free atom's, as a mean. It depends on the PAW datasets, so only changes between films in one method mean anything. Those aren't band offsets, since the zero moves with O's neighbours, as a core level does. The mass is the mean of three at the conduction band's minimum, with no carriers. The ions' part is harmonic and at fixed strain, and one soft mode can raise it greatly, so a film's is its cells' median. A metal atom is bonded to each O within 2.65 Å for In, 2.4 for Ga and 2.5 for Zn. The number of atoms that a state is spread over is the inverse of the sum of their shares' squares. Bragg strength is the mean of the three largest |⟨exp(ik·r)⟩|², and crystal-like atoms are counted by Steinhardt's q₆, each for the more ordered of the cations and the anions. A cell that passed 0.35 or 25% was dropped.", "known_errors": "In one cell of InGaZnO₄, Γ alone gave gaps within 0.05 eV (1.1%) of this mesh's in r²SCAN, TASK, HSE06, PBE0, DD-RSH-CAM and G₀W₀, and finer meshes raised r²SCAN's ε∞ by 0.4%. G₀W₀'s gap there, at Γ, was 21% wider from HSE06 than from r²SCAN. Before any ageing, eight cells of InGaZnO₄ that were three times as large had mean gaps at Γ 11 ± 4% narrower in r²SCAN and 7 ± 2% in HSE06 than eight of this size (with standard errors). So the gap isn't converged in size, probably since a larger cell holds a deeper tail state. In r²SCAN those cells were 1.3 ± 0.8% denser, and their mean bonds 0.1 to 0.2% longer. For ten cells drawn at random across the films, r²SCAN in VASP (at 600 eV, with its own PAW datasets) gave gaps at Γ 1.2 to 2.7% narrower than our DFT code's, and pressures of 0.8 to 1.1 GPa, which our DFT code's stiffnesses turn into 0.8 to 1.2% more volume. With harder datasets, at 750 eV and Γ alone, one of them had −0.6 GPa.", "lab_check": "Against measured films, r²SCAN's densities of InGaZnO₄, In₂O₃ and Ga₂O₃ were 2.3% off and the peaks of six bond lengths 0.9% (root mean squares), within our bars of 5 and 2%. Ten measured gaps, of eight compositions from In:Ga:Zn 1:0:1 to Ga₂O₃, were compared with the nearest of ours. On average HSE06's were 21% too narrow, which misses our bar of 15%, r²SCAN's 56%, TASK's 25% and those of G₀W₀ on r²SCAN 6%, while HISS's were 8% too wide, DD-PBE0's 9% and DD-RSH-CAM's 34%. A measured gap is an extrapolated onset, which leaves out the tail states that set these. HSE06's changes with composition were off by 18% of the measured changes (0.14 eV), within our bar of 50%. With no bar set, for InGaZnO₄ and Ga₂O₃ the root of DD-PBE0's ε∞ was 3 to 5% under the refractive index at 620 to 980 nm, and that ε∞ with the ions' part was 1 and 10% over the static permittivity. The masses and edges weren't checked.", "cell": 8, "structure_in_r²SCAN": {"cube's_side_Å": 12.9388, "positions_Å": ["Ga 11.216 8.812 2.330", "Ga 0.351 9.314 4.719", "Ga 11.430 1.470 8.029", "Ga 0.807 11.940 2.823", "Ga 2.775 2.283 10.866", "Ga 6.574 2.489 4.686", "Ga 9.162 0.819 0.732", "Ga 12.888 9.906 12.554", "Ga 1.011 7.367 1.251", "Ga 9.313 6.188 9.343", "Ga 9.913 6.202 6.544", "Ga 3.816 4.192 8.379", "Ga 11.654 11.637 8.730", "Ga 11.233 0.830 11.275", "Ga 6.241 1.466 1.512", "Ga 5.198 9.807 0.874", "Ga 5.470 4.495 0.278", "Ga 1.535 0.746 8.447", "Ga 4.807 10.407 10.893", "Ga 7.517 8.803 12.179", "Ga 7.848 12.706 3.624", "Ga 6.664 1.330 7.915", "Ga 1.151 12.930 12.673", "Ga 7.253 11.423 9.201", "Ga 0.253 1.300 5.243", "Ga 3.352 7.341 9.094", "Ga 2.471 5.425 11.935", "Ga 4.141 12.277 8.353", "Ga 5.917 9.980 4.138", "Ga 11.760 8.859 9.481", "Ga 1.162 3.568 6.579", "Ga 4.420 6.827 1.411", "Ga 4.784 7.182 5.040", "Ga 10.189 8.049 11.729", "Ga 10.092 6.059 1.230", "Ga 1.213 3.575 3.248", "Ga 9.671 4.933 3.871", "Ga 6.770 5.724 7.470", "Ga 9.192 9.431 7.523", "Ga 12.485 5.981 8.435", "Ga 2.634 5.875 3.558", "Ga 8.057 5.329 11.899", "Ga 11.890 1.484 2.294", "Ga 2.201 11.799 5.804", "Ga 1.862 6.701 6.572", "Ga 9.043 12.426 6.667", "Ga 10.573 11.527 1.613", "Ga 12.352 5.622 11.856", "Zn 9.606 2.954 9.779", "Zn 6.623 5.556 3.034", "Zn 9.915 1.774 4.397", "Zn 4.720 12.855 3.764", "Zn 6.064 3.578 9.996", "Zn 4.145 9.310 7.129", "Zn 3.052 10.118 3.293", "Zn 0.917 9.351 7.654", "Zn 8.821 3.291 6.573", "Zn 4.489 3.231 3.171", "Zn 9.853 10.038 4.591", "Zn 3.751 12.697 0.508", "Zn 9.580 11.301 11.387", "Zn 7.772 1.021 11.134", "Zn 7.822 7.446 5.082", "Zn 10.237 3.372 0.030", "Zn 0.522 2.964 0.102", "Zn 12.373 6.500 4.132", "Zn 1.726 11.003 10.132", "Zn 2.856 8.484 11.964", "Zn 0.038 3.305 10.279", "Zn 8.252 8.880 2.246", "Zn 6.625 8.294 9.267", "Zn 3.736 1.696 6.235", "O 12.510 7.468 2.340", "O 10.684 5.662 8.121", "O 10.227 12.417 12.920", "O 4.743 1.724 4.593", "O 10.851 5.757 5.088", "O 1.872 12.431 1.381", "O 6.159 5.947 1.179", "O 2.906 3.248 7.095", "O 5.670 4.474 8.239", "O 5.994 4.068 4.053", "O 8.944 0.270 5.028", "O 10.259 7.644 9.905", "O 12.749 7.771 8.370", "O 12.734 2.255 6.842", "O 0.706 7.612 5.329", "O 0.832 12.676 4.527", "O 6.476 4.417 11.678", "O 7.723 9.771 8.561", "O 4.649 11.109 12.617", "O 9.748 7.795 1.676", "O 10.668 10.001 8.463", "O 3.338 11.697 4.360", "O 2.585 7.091 2.168", "O 11.525 9.146 4.221", "O 0.932 6.020 12.850", "O 5.281 2.999 1.297", "O 11.022 6.615 12.586", "O 6.403 11.758 4.207", "O 6.976 9.355 0.889", "O 9.042 12.641 2.249", "O 1.847 3.668 11.768", "O 12.798 0.138 8.487", "O 5.393 11.473 9.474", "O 1.520 2.263 9.492", "O 2.123 0.559 6.677", "O 8.968 4.772 0.437", "O 11.860 8.991 11.332", "O 1.388 2.745 4.883", "O 0.596 5.283 7.019", "O 4.875 0.908 7.727", "O 8.306 6.165 3.708", "O 9.630 1.832 11.657", "O 9.226 7.913 6.477", "O 4.705 9.037 5.239", "O 0.463 2.518 1.955", "O 11.948 3.869 12.222", "O 2.847 6.859 10.812", "O 12.071 12.568 2.219", "O 9.073 10.658 6.146", "O 3.498 11.102 7.121", "O 9.084 4.719 10.425", "O 2.973 5.785 8.187", "O 2.925 4.162 2.840", "O 4.986 0.197 1.851", "O 3.162 9.703 10.472", "O 4.884 8.162 8.518", "O 8.395 5.148 6.789", "O 2.669 12.591 9.430", "O 3.846 5.393 0.184", "O 1.162 10.117 3.203", "O 7.125 2.275 6.418", "O 7.454 1.195 0.171", "O 10.822 4.966 2.461", "O 2.445 8.192 7.596", "O 9.770 10.191 2.678", "O 6.221 9.206 10.968", "O 11.512 2.123 9.846", "O 7.143 1.460 3.193", "O 6.233 6.773 6.061", "O 4.335 8.292 0.300", "O 7.577 12.629 7.795", "O 10.354 2.048 1.478", "O 12.836 5.268 10.087", "O 1.317 8.806 0.151", "O 7.589 6.676 8.866", "O 11.755 1.751 4.124", "O 4.854 6.636 3.290", "O 9.838 2.463 7.907", "O 0.929 10.426 6.072", "O 11.775 10.110 1.065", "O 7.924 12.089 10.733", "O 7.171 2.043 9.570", "O 4.088 3.285 10.035", "O 8.993 3.372 4.590", "O 0.156 10.357 9.127", "O 0.854 5.280 3.765", "O 10.964 12.190 10.371", "O 4.784 9.928 2.639", "O 9.193 9.566 12.029", "O 10.630 12.747 7.472", "O 0.775 11.368 11.813", "O 12.720 1.170 12.378", "O 3.173 6.283 5.310", "O 2.737 0.898 12.116", "O 8.293 7.151 11.838", "O 7.463 9.013 4.010"], "greatest_shear_stress_from_being_held_cubic_GPa": 1.2}, "network_in_r²SCAN": {"percent_of_atoms_by_their_number_of_bonds": {"Ga": {"4": 75, "5": 25}, "Zn": {"3": 12, "4": 83, "5": 4}, "O": {"2": 1, "3": 89, "4": 9, "5": 1}}, "bonds'_quartiles_Å": {"Ga–O": [1.837, 1.858, 1.892], "Zn–O": [1.924, 1.952, 2.004]}, "percent_of_linked_polyhedra_that_share": {"a corner": 90, "an edge": 10, "a face": 0}, "radius_of_a_cell's_widest_void_to_the_nuclei_Å": 2.6, "Bragg_strength": 0.2, "percent_of_crystal-like_atoms": 0, "mean_Bader_charges_e": {"Ga": 1.96, "Zn": 1.33, "O": -1.31}}, "edge_states_in_HSE06": {"highest_filled": {"atoms_that_it_is_spread_over": 7, "percent_on": {"Ga": 2, "Zn": 17, "O": 80}}, "lowest_empty": {"atoms_that_it_is_spread_over": 155, "percent_on": {"Ga": 31, "Zn": 17, "O": 52}}}, "warnings_on_these_values": ["permittivities: soft_polar_mode"], "values": {"gap, in eV": {"r²SCAN": 2.05, "TASK": 3.23, "HSE06": 3.3, "HISS": 4.25, "DD-PBE0": 4.65, "DD-RSH-CAM": 5.48, "G₀W₀ on r²SCAN": 4.1}, "valence edge against a reference at the O atoms, in eV": {"r²SCAN": -10.1, "TASK": -10.57, "HSE06": -10.98, "HISS": -11.99, "DD-PBE0": -11.86, "DD-RSH-CAM": -12.7}, "conduction edge against a reference at the O atoms, in eV": {"r²SCAN": -8.04, "TASK": -7.34, "HSE06": -7.68, "HISS": -7.75, "DD-PBE0": -7.21, "DD-RSH-CAM": -7.22}, "electron's effective mass, in m₀": {"r²SCAN": 0.289, "TASK": 0.343, "HSE06": 0.31}, "optical permittivity ε∞": {"r²SCAN": 3.46, "DD-PBE0": 3.1}, "ions' part of the static permittivity": {"r²SCAN": 7.3}, "density, in g/cm³": {"r²SCAN": 4.95}, "mean Ga–O bond, in Å": {"r²SCAN": 1.878}, "mean Zn–O bond, in Å": {"r²SCAN": 1.973}, "mean number of bonds of Ga": {"r²SCAN": 4.25}, "mean number of bonds of Zn": {"r²SCAN": 3.92}, "mean number of bonds of O": {"r²SCAN": 3.1}}, "ageing_in_r²SCAN": {"trials": 360, "of_which_lowered_the_cell": 0, "lower_forms_taken": 0, "each_cell's_fall_in_energy_eV": [0.0], "like_trials_afterwards_at_random_sites": 24, "falls_of_over_0.04_eV_in_those": []}, "note_on_the_runs": "A run of the ageing, or of its test, holds dozens to hundreds of relaxations, of which only the longest gives the steps and atoms below. A figure in a warning there is one run's.", "run_times": ["anneals by molecular dynamics, and relaxations with a learned potential, and not DFT, 7 runs (168 atoms): 103 to 1,200 s each on one shared H100.", "r²SCAN relaxation of the atoms and the volume, in our DFT code (168 atoms): 51 s on 16 vCPUs (AMD EPYC).", "r²SCAN relaxations that age the cell, in our DFT code (169 atoms): 1,092 s on one H200.", "permittivities by perturbation theory, in r²SCAN and then DD-PBE0, in our DFT code (168 atoms): 171 s on one H200.", "single points in r²SCAN, TASK, HSE06, HISS, DD-PBE0, DD-RSH-CAM, with the search for lower states, in our DFT code (168 atoms): 169 s on one H200.", "G₀W₀ on r²SCAN, in our DFT code (168 atoms): 39 s on one H200.", "effective masses by perturbation theory, in r²SCAN, TASK and HSE06, in our DFT code (168 atoms): 22 s on one H200.", "r²SCAN relaxations that test the cell's ageing, in our DFT code (167 atoms): 79 s on one H200."]}